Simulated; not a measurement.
{"material": "amorphous SiO₂/largely crystalline HfO₂ with an oxide layer of 75% Y and 25% Lu", "family": "dipole layers between amorphous silica and largely crystalline hafnia", "design": {"dopant": "Y", "codopant": "Lu", "share": 25}, "added_cations_1e14_per_cm2": {"Lu": 1.81, "Y": 5.44}, "method": "Learned potentials made this structure. NEP89 quenched the two films, and PET-MAD relaxed them, and then, with every mass set to 25 u, melted the middle of the stack at 5000 K, held it at 3200 K for 4.5 ps, cooled it to 1400 K in 9 ps and then to 100 K, and relaxed it. r²SCAN at 500 eV (PAW, Γ point, dipole correction) then relaxed it for up to 12 steps, towards 0.12 eV/Å. Atoms tagged 0 stayed where the potentials put them, and those tagged 2 moved as one body. The undoped stacks' and crystalline oxides' values were calculated beforehand in the DFT code, with the same PAW files. A threshold shift is the vacuum step of a blank, which is the same stack with a layer of HfO₂, less this stack's.", "check_against_measurements": "This method missed its check: for six elements, differences between mean shifts were 0.32 V off, where 0.25 was allowed and predicting no change gives 0.44. That supports a large change's direction, and not its size. The other quantities are unchecked. No measured shift was compared for Lu. Measured with Y alone, in other stacks: −0.14 V for 0.1 nm of its oxide, and −0.22 V for 0.7 nm (Zheng et al., IEEE Transactions on Electron Devices, 2022).", "limits": "There is no silicon channel, gate metal or fixed charge, and the layer was put at the interface by hand. The potentials have no explicit long-range electrostatics. PET-MAD's energies favour large dipoles more than r²SCAN's do, so it probably exaggerates differences between layers. The slab's free faces can set its gap. The melt's height is fixed by an assumed volume for each oxide, which the added thickness mostly repeats.", "note": "This is one small glass. Its step scatters from glass to glass by 0.6 to 1.2 V, depending on the layer, so only the mean of many is a prediction. A state's shares are as the DFT code divides it among the atoms, and another division would give other shares.", "zero_of_the_shifts": "The blank only adds HfO₂ to HfO₂, which should shift nothing, yet its vacuum step lies 0.26 ± 0.05 V from that of the stack with no layer, for an unknown cause. So the zero of these shifts is unsure by about that much, and those from the blank were mostly more negative than the measured ones.", "threshold_shift_of_all_cells_V": {"mean": -0.288, "standard_error": 0.077, "cells": 128, "mean_from_the_stack_with_no_layer": -0.024}, "r2SCAN": {"vacuum_step_hafnia_less_silica_eV": -1.675, "slab_gap_eV": 4.123, "highest_filled_state_shares": {"Si": 0.03, "O": 0.96, "Hf": 0.0, "Y": 0.01, "Lu": 0.0}, "lowest_empty_state_shares": {"Si": 0.01, "O": 0.46, "Hf": 0.13, "Y": 0.24, "Lu": 0.17}, "threshold_shift_V": -0.109, "largest_force_left_eV_per_angstrom": 0.432, "dopants": {"Lu": {"effective_coordination_number": 5.32, "oxygen_bond_angstrom": 2.228, "share_of_its_oxygens_on_Si": 0.5, "share_of_its_oxygens_on_Hf": 0.3}, "Y": {"effective_coordination_number": 5.03, "oxygen_bond_angstrom": 2.26, "share_of_its_oxygens_on_Si": 0.31, "share_of_its_oxygens_on_Hf": 0.65}}, "Si_O_Si_bridges": 42, "oxygens_on_one_Si": 12, "O_O_bonds": 0}, "structure_from_the_learned_potentials": {"cell_angstrom": [10.5, 10.5, 29.0], "elements": "Si Si Si O O Si O Si O O O O O Si O Si O Si O O O Si O O Si O O O O O Si Si Si O Si Si O Si O O O O Si O Si O O O O O Si Si O O O Si Si O O O Si O O Si O O O O O O O O O O Hf O Hf Hf Hf O O Hf O O O O O O Hf Hf O Hf Hf O O Hf Hf O O Hf Hf Hf O O O Hf O Hf O Hf Hf O O O O O Hf O O Hf O O O O O O O O O O Hf O O O O O Hf O O Hf O O O Hf Y Y O O O O O O Y Lu O Y Y O O O O Y Lu O", "tags": "01111111100001010101110111110010001100111110011111000000000100001001011121112222112112211221212212122121211122121112112211112121121122212122222111111111111111111111", "positions_angstrom": [[6.223, 4.49, 6.431], [6.427, 4.209, 9.587], [9.311, 1.944, 10.498], [9.156, 4.734, 13.028], [7.197, 6.545, 15.23], [2.424, 5.744, 9.612], [1.139, 5.05, 8.828], [10.289, 10.098, 12.014], [3.655, 6.06, 15.333], [4.187, 0.811, 5.78], [7.568, 8.087, 5.882], [6.368, 3.982, 7.959], [7.666, 4.291, 5.683], [4.939, 8.004, 12.293], [9.73, 7.758, 7.363], [7.722, 4.704, 12.173], [4.166, 2.169, 7.975], [7.526, 0.571, 12.199], [9.373, 4.705, 7.618], [8.34, 1.962, 11.81], [4.358, 9.532, 12.482], [3.484, 0.005, 11.51], [4.89, 8.663, 6.236], [6.899, 3.701, 13.16], [7.406, 7.134, 13.727], [5.888, 5.704, 9.786], [8.783, 10.088, 12.693], [7.034, 10.429, 10.763], [3.679, 10.112, 8.074], [10.27, 10.38, 7.091], [7.482, 0.156, 9.2], [9.988, 9.17, 8.105], [6.169, 7.696, 6.691], [6.127, 0.39, 8.256], [5.241, 7.072, 9.331], [3.307, 5.678, 13.808], [9.416, 6.224, 5.334], [9.2, 7.764, 5.828], [10.05, 3.304, 10.067], [3.034, 4.63, 10.563], [5.201, 7.975, 10.693], [10.497, 8.741, 11.166], [1.318, 8.536, 10.23], [8.571, 9.499, 8.782], [10.389, 3.931, 8.63], [3.708, 6.62, 8.839], [8.397, 1.516, 9.221], [7.778, 4.388, 10.578], [1.73, 7.011, 10.384], [10.427, 0.83, 10.946], [9.216, 4.729, 5.987], [3.746, 9.859, 6.454], [6.428, 7.874, 8.315], [5.076, 3.48, 5.826], [2.205, 9.547, 5.913], [0.645, 10.102, 5.758], [0.906, 2.618, 6.088], [0.977, 9.071, 8.725], [0.717, 1.18, 5.286], [5.632, 3.047, 10.302], [3.995, 2.358, 6.354], [5.842, 6.102, 6.393], [2.51, 2.918, 5.962], [4.596, 0.791, 8.737], [4.274, 0.808, 10.327], [0.59, 2.769, 7.708], [10.373, 3.712, 5.411], [2.41, 9.556, 10.822], [10.183, 8.895, 5.062], [7.114, 6.199, 12.428], [6.486, 0.718, 13.37], [4.023, 6.794, 12.784], [9.704, 4.66, 22.115], [7.662, 8.076, 18.81], [9.516, 7.245, 19.71], [4.401, 5.902, 20.283], [0.954, 0.525, 22.408], [6.203, 8.433, 23.505], [2.699, 3.186, 23.508], [6.203, 9.907, 22.116], [1.173, 3.456, 19.923], [1.015, 10.266, 18.361], [6.203, 1.934, 21.923], [0.962, 0.809, 20.21], [4.163, 1.214, 15.503], [4.451, 1.89, 23.88], [0.953, 1.895, 23.88], [4.457, 0.762, 20.329], [6.132, 2.015, 19.742], [9.703, 3.188, 23.508], [2.704, 9.91, 22.122], [9.556, 2.078, 19.75], [6.2, 3.185, 23.507], [7.953, 5.972, 20.338], [0.953, 7.143, 23.881], [9.706, 8.437, 23.509], [8.323, 3.376, 14.575], [2.704, 1.937, 21.922], [3.427, 9.161, 14.95], [4.453, 0.523, 22.407], [4.451, 5.771, 22.401], [8.047, 4.583, 17.898], [6.206, 7.183, 21.918], [4.733, 8.296, 19.664], [7.949, 1.89, 23.879], [2.916, 7.214, 19.726], [7.652, 9.308, 15.736], [2.755, 2.205, 19.891], [7.954, 7.14, 23.874], [0.952, 5.776, 22.405], [6.991, 7.798, 16.848], [0.949, 4.337, 23.934], [1.662, 5.876, 13.63], [9.901, 0.994, 18.124], [4.393, 3.182, 19.257], [4.452, 4.331, 23.929], [10.372, 6.073, 14.327], [0.941, 6.237, 20.18], [9.709, 1.939, 21.924], [2.704, 8.435, 23.507], [2.501, 6.154, 18.093], [6.499, 5.926, 17.972], [7.666, 3.329, 19.399], [7.938, 0.936, 20.27], [7.951, 4.332, 23.93], [10.45, 8.813, 19.103], [9.706, 9.91, 22.121], [5.274, 8.67, 16.806], [2.541, 8.809, 18.324], [6.202, 4.657, 22.115], [0.991, 4.822, 18.468], [7.401, 3.61, 16.329], [4.454, 7.138, 23.874], [2.702, 7.186, 21.921], [9.714, 7.189, 21.922], [2.76, 1.08, 18.207], [7.952, 5.772, 22.403], [1.967, 3.523, 17.166], [2.7, 4.659, 22.119], [7.953, 0.521, 22.408], [4.455, 9.58, 23.932], [7.952, 9.582, 23.933], [0.955, 9.585, 23.938], [6.174, 6.87, 19.788], [4.467, 10.027, 18.389], [9.673, 9.576, 14.944], [0.424, 7.606, 15.542], [2.997, 1.186, 12.489], [9.67, 5.98, 18.139], [9.84, 3.495, 18.167], [3.754, 4.182, 13.491], [0.695, 10.134, 13.346], [4.138, 2.753, 16.966], [2.431, 0.348, 14.521], [0.962, 0.117, 16.218], [0.15, 2.329, 16.476], [2.588, 7.628, 16.224], [9.919, 4.449, 15.476], [6.205, 8.246, 13.391], [5.744, 1.291, 17.955], [8.986, 7.565, 13.72], [4.013, 3.141, 11.673], [5.506, 10.03, 14.868], [9.282, 1.688, 14.894]]}, "structure_after_r2SCAN": {"cell_angstrom": [10.5, 10.5, 29.0], "elements": "Si Si Si O O Si O Si O O O O O Si O Si O Si O O O Si O O Si O O O O O Si Si Si O Si Si O Si O O O O Si O Si O O O O O Si Si O O O Si Si O O O Si O O Si O O O O O O O O O O Hf O Hf Hf Hf O O Hf O O O O O O Hf Hf O Hf Hf O O Hf Hf O O Hf Hf Hf O O O Hf O Hf O Hf Hf O O O O O Hf O O Hf O O O O O O O O O O Hf O O O O O Hf O O Hf O O O Hf Y Y O O O O O O Y Lu O Y Y O O O O Y Lu O", "tags": "01111111100001010101110111110010001100111110011111000000000100001001011121112222112112211221212212122121211122121112112211112121121122212122222111111111111111111111", "positions_angstrom": [[6.223, 4.49, 6.431], [6.396, 4.269, 9.543], [9.243, 2.006, 10.403], [9.026, 4.984, 12.864], [7.174, 6.706, 14.955], [2.421, 5.775, 9.656], [1.156, 5.037, 8.882], [10.184, 10.169, 11.908], [3.745, 6.179, 15.366], [4.187, 0.811, 5.78], [7.568, 8.087, 5.882], [6.368, 3.982, 7.959], [7.666, 4.291, 5.683], [4.865, 8.146, 12.228], [9.73, 7.758, 7.363], [7.656, 4.985, 11.942], [4.166, 2.169, 7.975], [7.44, 0.751, 12.091], [9.373, 4.705, 7.618], [8.25, 2.118, 11.68], [4.223, 9.64, 12.451], [3.386, 0.124, 11.458], [4.89, 8.663, 6.236], [6.682, 4.048, 12.869], [7.368, 7.38, 13.486], [5.764, 5.724, 9.784], [8.686, 10.275, 12.625], [7.018, 10.505, 10.7], [3.679, 10.112, 8.074], [10.27, 10.38, 7.091], [7.493, 0.182, 9.146], [9.988, 9.17, 8.105], [6.169, 7.696, 6.691], [6.127, 0.39, 8.256], [5.184, 7.114, 9.303], [3.312, 5.819, 13.845], [9.416, 6.224, 5.334], [9.2, 7.764, 5.828], [10.032, 3.351, 10.068], [3.082, 4.735, 10.674], [5.096, 8.065, 10.633], [10.412, 8.772, 11.129], [1.273, 8.568, 10.24], [8.571, 9.499, 8.782], [10.389, 3.931, 8.63], [3.65, 6.668, 8.821], [8.377, 1.564, 9.104], [7.8, 4.555, 10.393], [1.723, 7.055, 10.43], [10.326, 0.862, 10.819], [9.216, 4.729, 5.987], [3.746, 9.859, 6.454], [6.428, 7.874, 8.315], [5.076, 3.48, 5.826], [2.205, 9.547, 5.913], [0.645, 10.102, 5.758], [0.906, 2.618, 6.088], [0.977, 9.071, 8.725], [0.717, 1.18, 5.286], [5.651, 3.101, 10.297], [3.995, 2.358, 6.354], [5.842, 6.102, 6.393], [2.51, 2.918, 5.962], [4.596, 0.791, 8.737], [4.274, 0.836, 10.313], [0.59, 2.769, 7.708], [10.373, 3.712, 5.411], [2.303, 9.659, 10.817], [10.183, 8.895, 5.062], [7.099, 6.505, 12.14], [6.31, 0.976, 13.165], [4.048, 6.878, 12.795], [9.321, 4.976, 21.698], [7.365, 8.408, 18.486], [9.158, 7.551, 19.356], [4.032, 6.23, 19.869], [0.572, 0.841, 21.991], [5.821, 8.75, 23.088], [2.317, 3.503, 23.09], [5.821, 10.224, 21.699], [1.011, 3.84, 19.476], [0.657, 10.552, 18.053], [5.82, 2.251, 21.506], [0.552, 1.15, 19.834], [3.962, 1.672, 15.264], [4.069, 2.207, 23.463], [0.571, 2.212, 23.464], [4.09, 1.082, 19.891], [5.791, 2.214, 19.261], [9.32, 3.505, 23.091], [2.322, 10.226, 21.705], [9.14, 2.291, 19.366], [5.818, 3.502, 23.09], [7.558, 6.234, 19.906], [0.571, 7.46, 23.464], [9.324, 8.754, 23.092], [7.995, 3.784, 14.435], [2.321, 2.254, 21.505], [3.258, 9.536, 14.913], [4.07, 0.84, 21.99], [4.068, 6.088, 21.984], [7.684, 4.913, 17.7], [5.824, 7.5, 21.501], [4.326, 8.651, 19.28], [7.566, 2.207, 23.462], [2.52, 7.539, 19.348], [7.474, 9.558, 15.467], [2.502, 2.528, 19.412], [7.572, 7.457, 23.457], [0.57, 6.093, 21.988], [6.789, 8.037, 16.548], [0.567, 4.654, 23.517], [1.677, 6.143, 13.782], [9.506, 1.208, 17.741], [4.128, 3.415, 18.613], [4.069, 4.648, 23.512], [10.232, 6.298, 14.175], [0.564, 6.515, 19.794], [9.327, 2.256, 21.507], [2.321, 8.752, 23.09], [2.17, 6.439, 17.741], [6.129, 6.259, 17.626], [7.306, 3.569, 19.091], [7.57, 1.148, 19.882], [7.569, 4.649, 23.513], [10.206, 9.084, 18.917], [9.323, 10.226, 21.704], [5.084, 8.883, 16.505], [2.164, 9.065, 17.908], [5.82, 4.974, 21.698], [0.635, 5.135, 18.061], [6.944, 3.962, 16.121], [4.072, 7.455, 23.457], [2.319, 7.503, 21.504], [9.331, 7.506, 21.504], [2.318, 1.31, 17.868], [7.569, 6.088, 21.986], [1.638, 3.903, 16.676], [2.318, 4.976, 21.702], [7.57, 0.838, 21.991], [4.073, 9.897, 23.515], [7.569, 9.898, 23.516], [0.573, 9.902, 23.52], [5.767, 7.243, 19.398], [4.082, 10.341, 17.903], [9.523, 9.752, 14.791], [0.194, 7.812, 15.438], [2.913, 1.36, 12.37], [9.292, 6.294, 17.778], [9.49, 3.763, 17.881], [3.625, 4.234, 13.713], [0.605, 10.266, 13.218], [3.844, 3.612, 16.236], [2.241, 0.677, 14.402], [0.645, 0.426, 15.912], [-0.153, 2.595, 16.188], [2.389, 7.816, 15.922], [9.629, 4.775, 15.331], [6.149, 8.477, 13.247], [5.642, 1.299, 17.591], [8.943, 7.803, 13.494], [4.157, 3.273, 11.783], [5.366, 10.399, 14.752], [8.922, 2.11, 14.662]]}, "run_times": ["melt and quench of 2 cells with the learned potential PET-MAD, 64 runs (164 atoms): 2,551 to 5,134 s each on 4 vCPUs (AMD EPYC, Intel Xeon).", "r²SCAN relaxation, 128 runs (164 atoms): 140 to 786 s each on 16 vCPUs (AMD EPYC, Intel Xeon).", "HSE06 single point, 4 runs (164 atoms): 558 to 772 s each on 16 vCPUs (AMD EPYC)."]}